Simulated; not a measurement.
{"formula": "Hf6CP2", "space_group": "P2_1/c", "property": "plasma frequency and Fermi velocity", "method": {"name": "r²SCAN", "program": "The DFT code and BoltzTraP2 26.3.1", "known_error": "In our tests on 28 metals, its plasma frequencies missed the measured ones by 13% in the median and were mostly too high, most of all in the magnets Fe and FeSn, at 1.7 and 2.6 times the measured."}, "notes": ["BoltzTraP2 interpolated the bands from 3717 irreducible k-points. The sums over the Fermi surface are at 300 K, without spin–orbit coupling. The plasma frequency is Drude's, unscreened. All electrons are taken to have one mean free path λ, which isn't calculated. Correlations that make electrons heavier are left out."], "structure": {"cell": {"a": 5.8, "b": 6.516, "c": 10.071, "beta": 123.61}, "sites": [["Hf", "4e", 0.0983, 0.0259, 0.2485], ["Hf", "4e", 0.2019, 0.6883, 0.0539], ["Hf", "4e", 0.3921, 0.1775, 0.052], ["C", "2a", 0, 0, 0], ["P", "4e", 0.3191, 0.1231, 0.7559]], "relaxed_in": "r²SCAN", "starting_structure": "a calculated one from the Alexandria database"}, "values": {"plasma_frequency_eV": 2.24, "rms_fermi_velocity_1e5_m_per_s": 2.62, "resistivity_times_mean_free_path_1e-16_ohm_m2": 27.7, "lowest_plasma_frequency_eV": 1.85, "highest_plasma_frequency_eV": 2.55, "resistivity_times_mean_free_path_along_best_axis_1e-16_ohm_m2": 21.3, "resistivity_times_mean_free_path_along_worst_axis_1e-16_ohm_m2": 39.7}, "ground_state": {"method": "r²SCAN", "program": "dft", "energy_above_hull_meV_per_atom": 48, "magnetic_order": "none"}, "notes_on_the_results": {"notes": ["The plasma frequency is 2.55 eV along b, 2.27 at 12° from a and 1.85 at 12° from the normal to the ab plane, with a root mean square of 2.24. On their own k-mesh, these sums have 0.49 states per eV and atom at the Fermi level.", "The resistivity times λ is 21.3 × 10⁻¹⁶ Ω m² along b, 27.6 at 15° from a and 39.7 at 15° from the normal to the ab plane, with a harmonic mean of 27.7."]}, "run_times": {"this_property": ["r²SCAN single point with band energies, 11 runs (18 atoms, 140 k-points): from 34 s (bands at 74 k-points) to 3.2 min (bands at 1,328 k-points) on 16 vCPUs, summing to 22 min.", "BoltzTraP2, band interpolation and Boltzmann transport, 4 runs (18 atoms, 7 bands): from 2 s (74 irreducible k-points) to 8 s (1,328 irreducible k-points) on 4 vCPUs (Intel Xeon), summing to 16 s.", "BoltzTraP2, band interpolation and Boltzmann transport (18 atoms, 7 bands, 3,717 irreducible k-points): 46 s on 32 vCPUs (AMD EPYC).", "Together these used 6.2 vCPU-hours."]}}